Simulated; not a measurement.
{"formula": "Ca3HfNb3N8", "space_group": "R-3m", "property": "Bader charges", "method": {"name": "r²SCAN, with Bader's analysis of the density", "program": "our DFT code", "known_error": "In our tests on over 100 crystals, our DFT code's and VASP's mean charges of an element differed by 0.01 e in the median, and by about 0.3 e at most, in perchlorates, where our DFT code's match a calculation with all the electrons."}, "notes": ["Sites are numbered by element in the order of the structure's list, and are given only where an element's atoms differ by 0.05 e or more.", "A Bader charge is not an oxidation state: in a salt it's usually smaller, and in an alloy it also counts how the atoms share the space.", "Our own script averages the atoms' charges, and gives any maximum of the density on a bond between two like atoms of a non-metal or metalloid to those atoms.", "Electrons between the atoms, as in an electride, count as an atom's unless the density has a maximum there.", "The values leave out spin–orbit coupling."], "values": {"mean_charges_e": {"Ca": 1.43, "Hf": 2.31, "Nb": 2.34, "N": -1.71}, "charges_of_unlike_sites_e": {"N1": -1.75, "N2": -1.69}, "mean_basin_volumes_Å3": {"Ca": 11.8, "Hf": 10.1, "Nb": 10.3, "N": 14.7}}, "structure": {"cell": {"a": 6.314, "c": 16.81}, "sites": [["Ca", "9d", 0.5, 0, 0.5], ["Hf", "3a", 0, 0, 0], ["Nb", "9e", 0.5, 0, 0], ["N", "6c", 0, 0, 0.2617], ["N", "18h", 0.164, 0.836, 0.5999]], "relaxed_in": "r²SCAN", "starting_structure": "a calculated one from the Alexandria database"}, "ground_state": {"method": "r²SCAN", "program": "our DFT code", "energy_above_hull_meV_per_atom": 60, "magnetic_order": "none"}, "run_times": {"this_property": ["Our DFT code, r²SCAN single point with Bader charges (15 atoms, 448 k-points): 28 s on 4 vCPUs (Intel Xeon)."]}}